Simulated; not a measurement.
{"material": "Pnma YAlO₃(001) on Pnma GeSe(001)", "family": "junctions of semiconductors and insulators", "design": {"substrate": "GeSe", "film": "YAlO3", "fit": 1}, "method": "One abrupt interface between two stoichiometric slabs in vacuum, at 0 K, with the film strained to the substrate. Indices are on the axes of each space group's standard setting. Each crystal was relaxed beforehand in r²SCAN+rVV10 in VASP. The learned potential PET-MAD ranked its faces and endings, and with D3 chose the arrangement, and but for magnetic metals and some other magnets set the film's thinning and inner displacements and each slab's far face, which DFT holds as they are. r²SCAN+rVV10 in our DFT code (PAW, 480 eV, dipole correction) relaxed up to 6 Å on each side of the interface, and the same atoms of each slab alone, for up to three pairs of endings. The values are those of the pair with the highest work of separation less the cost of its two cuts, which is the potential's less what the bare slabs gain in DFT. Band edges are those of the unstrained bulk crystals in HSE06, plus any spin–orbit shift from r²SCAN in VASP, lined up by the atoms' potentials in each slab's middle, and followed to the interface along any field there.", "check_against_measurements": {"summary": "The valence offsets were compared with published measurements on 103 pairs, whatever face was measured, and the conduction offsets on 40, many of them derived from measured gaps. They were 0.91 and 0.93 eV off (root mean square). Half of the valence offsets were within 0.38 eV, but 19 missed by over 1 eV, and the worst by 3.9 eV. Sorted afterwards, those with a face that is said to be made neutral by a partly filled plane, or with a warning of a field, did no better than predicting no change, and those with a gap of over 6 eV were about 1.2 eV off. The work and the dipole are unchecked. About a fifth of the library was added after this comparison: most of its magnets, ordered alloys and semimetals, every crystal of over 24 atoms, and those with Pr, Nd or a noble gas.", "properties": {"valence offset": {"bar": "missed, with a mean error in a change of 0.92 eV, against a bar of 0.35 and 1.76 for predicting no change", "least_change_taken_as_resolved": "0.95 eV"}, "conduction offset": {"bar": "missed, with a mean error in a change of 0.70 eV, against a bar of 0.35 and 1.42 for predicting no change", "least_change_taken_as_resolved": "0.95 eV"}}}, "warnings": ["Nothing tests how far the two crystals would react in time, or whether this interface could be grown. Other faces, endings or oxygen contents can give very different values."], "caution": "Some of these results are doubtful; see the notes after them.", "substrate": {"formula": "GeSe", "space_group": "Pnma", "lattice_lengths_A": [10.904, 3.785, 4.571], "face": "(001)", "cells_in_the_ending": 1, "outer_planes_before_relaxing": "Ge, Se₂ at 1.8 Å, Ge at 2.3 Å", "on_the_relaxed_bare_face": "each element's outermost atom lies at a depth of 0.0 Å for Ge and 1.3 Å for Se", "hse06_gap_eV": 1.33, "r2scan_rvv10_gap_without_spin_orbit_coupling_eV": 1.04, "spin_orbit_coupling_included": true, "bare_ionisation_energy_eV": 4.86, "bare_electron_affinity_eV": 3.53}, "film": {"formula": "YAlO3", "space_group": "Pnma", "lattice_lengths_A": [5.308, 7.359, 5.168], "face": "(001)", "cells_in_the_ending": 1, "outer_planes_before_relaxing": "O₂, O at 0.6 Å, Y₂Al₂ at 1.1 Å, O at 1.5 Å", "on_the_relaxed_bare_face": "each element's outermost atom lies at a depth of 0.0 Å for O, 0.7 Å for Y and 1.0 Å for Al", "note": "The lattice lengths are the unstrained crystal's, and the bare levels the strained film's.", "hse06_gap_eV": 7.36, "r2scan_rvv10_gap_without_spin_orbit_coupling_eV": 6.24, "spin_orbit_coupling_included": true, "bare_ionisation_energy_eV": 7.48, "bare_electron_affinity_eV": 0.12}, "fit": "2 cells of YAlO₃(001) on 2 of GeSe(001), with [010] along [010], in 82.6 Å² and 220 atoms; the film is strained by +2.9% and +2.7% in the plane and −1.8% along its normal", "values": {"valence_offset_eV": -2.79, "conduction_offset_eV": 3.24, "work_of_separation_J_per_m2": 0.69, "shortest_distance_across_A": 1.89, "interface_dipole_eV": -0.17, "alignment": "straddling (type I), with the lower conduction edge in GeSe and the higher valence edge in GeSe"}, "standard_errors": {}, "definitions": {"valence_offset_eV": "The film's valence edge less the substrate's.", "conduction_offset_eV": "The film's conduction edge less the substrate's.", "work_of_separation_J_per_m2": "The energy to part the interface into two relaxed slabs, with the film still strained.", "shortest_distance_across_A": "The shortest distance between an atom of the substrate and one of the film.", "interface_dipole_eV": "How far joining raises the film's levels against the substrate's, from where a common vacuum level puts them."}, "search": ["the learned potential PET-MAD, with D3's dispersion, relaxed 32 placings of 2 pairs of endings, and has a work of separation of 0.66 J/m² for this one", "GeSe ends, before relaxing and in one cell of its face, in Ge, Se₂ at 1.8 Å, Ge at 2.3 Å", "YAlO₃ ends, before relaxing and in one cell of its face, in O₂, O at 0.6 Å, Y₂Al₂ at 1.1 Å, O at 1.5 Å"], "other_endings": ["in the same DFT with YAlO₃ ending in O, O at 0.5 Å, O at 1.1 Å, Y₂Al₂ at 1.5 Å (the cut goes through a plane of O₂, and leaves it partly filled, with O), which ranks 0.53 J/m² behind: valence offset −3.04 eV, conduction offset +2.99 eV, dipole −0.14 eV and work of separation 0.35 J/m², with a bare ionisation energy of 7.76 eV for YAlO₃ and O–Ge nearest across (its joined cell's furthest atom, of O, moved 2.04 Å; less sure, for a rearranged joined cell, a rearranged bare slab and the start of a reaction or of mixing)"], "bonding": "shortest distance across 1.89 Å (O–Ge, the film's atom first); contacts within 1.17 times their covalent radii and 0.7 Å of both atoms' shortest: O–Ge 2.4 per nm² at 1.89 Å, Al–Se 2.4 per nm² at 2.79 Å, Y–Se 3.6 per nm² at 3.36–3.52 Å", "structure": {"cell_A": [[7.571, 0.0, 0.0], [0.0, 10.904, 0.0], [0.0, 0.0, 56.0]], "symbols": "Ge Se Se Ge Ge Se Se Ge Ge Se Se Ge Ge Se Se Ge Ge Se Se Ge Ge Se Se Ge Ge Se Se Ge Ge Se Se Ge Ge Se Se Ge Ge Se Se Ge Ge Se Se Ge Ge Se Se Ge Ge Se Se Ge Ge Se Se Ge Ge Se Se Ge Ge Se Se Ge Ge Se Se Ge Ge Se Se Ge Ge Se Se Ge Ge Se Se Ge O O O Y Al Al Y O O O O O O Y Al Al Y O O O O O O Y Al Al Y O O O O O O Y Al Al Y O O O O O O Y Al Al Y O O O O O O Y Al Al Y O O O O O O Y Al Al Y O O O O O O Y Al Al Y O O O O O O Y Al Al Y O O O O O O Y Al Al Y O O O O O O Y Al Al Y O O O O O O Y Al Al Y O O O O O O Y Al Al Y O O O O O O Y Al Al Y O O O", "substrate_atoms": 80, "positions_from_the_learned_potential_A": [[2.84, 0.51, 7.38], [0.95, 1.53, 8.74], [2.84, 9.2, 8.66], [0.94, 4.1, 9.2], [0.94, 9.58, 10.34], [2.84, 3.81, 10.87], [0.95, 7.09, 10.95], [2.84, 1.29, 11.52], [2.84, 6.82, 12.65], [0.95, 1.61, 13.21], [2.84, 9.29, 13.31], [0.95, 4.11, 13.79], [0.95, 9.56, 15.01], [2.84, 3.84, 15.49], [0.95, 7.06, 15.6], [2.84, 1.34, 16.08], [2.84, 6.8, 17.3], [0.95, 1.61, 17.78], [2.84, 9.29, 17.88], [0.95, 4.11, 18.36], [0.95, 9.56, 19.58], [2.84, 3.84, 20.06], [0.95, 7.06, 20.17], [2.84, 1.34, 20.65], [2.84, 6.8, 21.87], [0.95, 1.61, 22.35], [2.84, 9.29, 22.45], [0.95, 4.11, 22.93], [0.95, 9.56, 24.15], [2.84, 3.84, 24.63], [0.95, 7.07, 24.66], [2.83, 1.32, 25.25], [2.82, 6.8, 26.37], [0.95, 1.62, 27.0], [2.82, 9.38, 26.89], [0.94, 4.26, 28.51], [0.95, 10.32, 28.3], [2.86, 3.76, 30.1], [0.95, 6.88, 29.15], [2.95, 7.92, 30.19], [6.62, 0.51, 7.38], [4.73, 1.53, 8.74], [6.62, 9.2, 8.66], [4.73, 4.1, 9.2], [4.73, 9.58, 10.34], [6.62, 3.81, 10.87], [4.73, 7.09, 10.95], [6.62, 1.29, 11.52], [6.63, 6.82, 12.65], [4.73, 1.61, 13.21], [6.62, 9.29, 13.31], [4.73, 4.11, 13.79], [4.73, 9.56, 15.01], [6.62, 3.84, 15.49], [4.73, 7.06, 15.6], [6.62, 1.34, 16.08], [6.62, 6.8, 17.3], [4.73, 1.61, 17.78], [6.62, 9.29, 17.88], [4.73, 4.11, 18.36], [4.73, 9.56, 19.58], [6.62, 3.84, 20.06], [4.73, 7.06, 20.17], [6.62, 1.34, 20.65], [6.62, 6.8, 21.87], [4.73, 1.61, 22.35], [6.62, 9.29, 22.45], [4.73, 4.11, 22.93], [4.73, 9.56, 24.15], [6.62, 3.84, 24.63], [4.74, 7.06, 24.72], [6.63, 1.32, 25.25], [6.65, 6.8, 26.37], [4.73, 1.61, 26.96], [6.65, 9.38, 26.89], [4.73, 4.3, 28.49], [4.73, 10.32, 28.28], [6.6, 3.76, 30.1], [4.74, 6.92, 28.82], [6.52, 7.92, 30.19], [2.69, 4.4, 48.62], [6.79, 4.4, 48.62], [4.74, 2.8, 47.99], [0.95, 5.52, 47.87], [6.6, 2.85, 47.66], [2.87, 2.85, 47.66], [4.74, 5.08, 47.81], [0.95, 7.91, 47.55], [3.14, 6.55, 46.82], [6.33, 6.55, 46.81], [3.13, 3.79, 46.12], [6.34, 3.79, 46.12], [0.95, 5.27, 45.67], [4.73, 7.8, 45.37], [6.63, 5.43, 45.23], [2.84, 5.44, 45.24], [0.95, 3.02, 45.13], [4.73, 5.58, 44.82], [2.49, 7.04, 44.21], [6.98, 7.04, 44.21], [2.48, 4.34, 43.69], [6.99, 4.34, 43.69], [4.73, 2.84, 43.13], [0.95, 5.76, 42.79], [6.63, 2.71, 42.7], [2.84, 2.71, 42.7], [4.73, 5.11, 42.6], [0.95, 8.02, 42.27], [3.19, 6.54, 41.67], [6.28, 6.55, 41.66], [3.19, 3.82, 41.19], [6.28, 3.82, 41.19], [0.95, 5.3, 40.59], [4.73, 7.83, 40.25], [6.63, 5.43, 40.16], [2.84, 5.43, 40.16], [0.95, 3.03, 40.07], [4.73, 5.56, 39.73], [2.49, 7.05, 39.13], [6.97, 7.04, 39.13], [2.49, 4.32, 38.65], [6.97, 4.32, 38.65], [4.73, 2.84, 38.05], [0.95, 5.76, 37.71], [6.63, 2.71, 37.62], [2.84, 2.71, 37.62], [4.73, 5.11, 37.53], [0.95, 8.02, 37.19], [3.2, 6.52, 36.65], [6.27, 6.52, 36.65], [3.18, 3.84, 36.08], [6.29, 3.84, 36.08], [0.95, 5.28, 35.49], [4.73, 7.81, 35.25], [6.64, 5.45, 35.06], [2.83, 5.45, 35.06], [0.95, 3.06, 34.92], [4.74, 5.55, 34.61], [2.64, 7.13, 34.28], [6.83, 7.13, 34.27], [2.55, 4.43, 33.39], [6.92, 4.43, 33.39], [4.73, 2.88, 32.82], [0.95, 5.6, 32.1], [6.65, 2.53, 32.56], [2.82, 2.53, 32.56], [4.73, 5.15, 32.44], [0.95, 7.94, 32.41], [3.1, 6.69, 31.64], [6.37, 6.69, 31.65], [2.69, 9.85, 48.62], [6.79, 9.85, 48.62], [4.74, 8.25, 47.99], [0.95, 0.07, 47.87], [6.6, 8.3, 47.66], [2.87, 8.3, 47.66], [4.74, 10.53, 47.81], [0.95, 2.46, 47.55], [3.14, 1.1, 46.82], [6.33, 1.1, 46.81], [3.13, 9.25, 46.12], [6.34, 9.25, 46.12], [0.95, 10.72, 45.67], [4.73, 2.35, 45.37], [6.63, 10.89, 45.23], [2.84, 10.89, 45.24], [0.95, 8.47, 45.13], [4.73, 0.13, 44.82], [2.49, 1.58, 44.21], [6.98, 1.58, 44.21], [2.48, 9.79, 43.69], [6.99, 9.79, 43.69], [4.73, 8.29, 43.13], [0.95, 0.31, 42.79], [6.63, 8.16, 42.7], [2.84, 8.16, 42.7], [4.73, 10.56, 42.6], [0.95, 2.57, 42.27], [3.19, 1.09, 41.67], [6.28, 1.1, 41.66], [3.19, 9.27, 41.19], [6.28, 9.28, 41.19], [0.95, 10.75, 40.59], [4.73, 2.38, 40.25], [6.63, 10.88, 40.16], [2.84, 10.89, 40.16], [0.95, 8.49, 40.07], [4.73, 0.11, 39.73], [2.49, 1.6, 39.13], [6.97, 1.59, 39.13], [2.49, 9.77, 38.65], [6.97, 9.77, 38.65], [4.73, 8.29, 38.05], [0.95, 0.31, 37.71], [6.63, 8.16, 37.62], [2.84, 8.16, 37.62], [4.73, 10.56, 37.53], [0.95, 2.57, 37.19], [3.21, 1.08, 36.63], [6.26, 1.09, 36.62], [3.18, 9.3, 36.12], [6.28, 9.3, 36.12], [0.95, 10.77, 35.52], [4.74, 2.38, 35.17], [6.63, 0.01, 35.08], [2.84, 0.01, 35.07], [0.95, 8.52, 35.01], [4.74, 0.14, 34.62], [2.6, 1.68, 34.19], [6.87, 1.68, 34.19], [2.47, 9.8, 33.53], [7.0, 9.8, 33.53], [4.73, 8.47, 32.94], [0.95, 0.27, 32.35], [6.65, 8.12, 32.82], [2.82, 8.12, 32.82], [4.73, 10.77, 32.4], [0.95, 2.56, 32.38], [2.99, 0.94, 31.68], [6.48, 0.94, 31.68]], "relaxed_positions_A": [[2.84, 0.51, 7.38], [0.95, 1.53, 8.74], [2.84, 9.2, 8.66], [0.94, 4.1, 9.2], [0.94, 9.58, 10.34], [2.84, 3.81, 10.87], [0.95, 7.09, 10.95], [2.84, 1.29, 11.52], [2.84, 6.82, 12.65], [0.95, 1.61, 13.21], [2.84, 9.29, 13.31], [0.95, 4.11, 13.79], [0.95, 9.56, 15.01], [2.84, 3.84, 15.49], [0.95, 7.06, 15.6], [2.84, 1.34, 16.08], [2.84, 6.8, 17.3], [0.95, 1.61, 17.78], [2.84, 9.29, 17.88], [0.95, 4.11, 18.36], [0.95, 9.56, 19.58], [2.84, 3.84, 20.06], [0.95, 7.06, 20.17], [2.84, 1.34, 20.65], [2.84, 6.8, 21.87], [0.95, 1.61, 22.35], [2.84, 9.29, 22.45], [0.95, 4.11, 22.93], [0.95, 9.56, 24.15], [2.84, 3.84, 24.63], [0.95, 7.05, 24.64], [2.83, 1.33, 25.24], [2.82, 6.79, 26.37], [0.95, 1.65, 26.98], [2.82, 9.38, 26.78], [0.95, 4.31, 28.54], [0.95, 10.29, 28.23], [2.89, 3.69, 30.04], [0.95, 6.92, 29.1], [2.96, 7.92, 30.2], [6.62, 0.51, 7.38], [4.73, 1.53, 8.74], [6.62, 9.2, 8.66], [4.73, 4.1, 9.2], [4.73, 9.58, 10.34], [6.62, 3.81, 10.87], [4.73, 7.09, 10.95], [6.62, 1.29, 11.52], [6.63, 6.82, 12.65], [4.73, 1.61, 13.21], [6.62, 9.29, 13.31], [4.73, 4.11, 13.79], [4.73, 9.56, 15.01], [6.62, 3.84, 15.49], [4.73, 7.06, 15.6], [6.62, 1.34, 16.08], [6.62, 6.8, 17.3], [4.73, 1.61, 17.78], [6.62, 9.29, 17.88], [4.73, 4.11, 18.36], [4.73, 9.56, 19.58], [6.62, 3.84, 20.06], [4.73, 7.06, 20.17], [6.62, 1.34, 20.65], [6.62, 6.8, 21.87], [4.73, 1.61, 22.35], [6.62, 9.29, 22.45], [4.73, 4.11, 22.93], [4.73, 9.56, 24.15], [6.62, 3.84, 24.63], [4.73, 7.04, 24.7], [6.63, 1.33, 25.24], [6.64, 6.79, 26.37], [4.73, 1.62, 26.97], [6.65, 9.38, 26.78], [4.73, 4.25, 28.43], [4.73, 10.25, 28.22], [6.58, 3.69, 30.04], [4.73, 6.91, 28.8], [6.51, 7.92, 30.2], [2.69, 4.39, 48.64], [6.78, 4.39, 48.64], [4.73, 2.79, 48.01], [0.95, 5.51, 47.89], [6.6, 2.84, 47.68], [2.87, 2.84, 47.68], [4.73, 5.08, 47.83], [0.95, 7.9, 47.57], [3.14, 6.55, 46.84], [6.33, 6.55, 46.83], [3.12, 3.79, 46.14], [6.34, 3.79, 46.14], [0.95, 5.26, 45.69], [4.73, 7.8, 45.38], [6.63, 5.43, 45.25], [2.84, 5.43, 45.26], [0.95, 3.01, 45.15], [4.73, 5.58, 44.84], [2.48, 7.03, 44.23], [6.98, 7.03, 44.23], [2.48, 4.33, 43.71], [6.98, 4.33, 43.71], [4.73, 2.84, 43.15], [0.95, 5.75, 42.81], [6.63, 2.7, 42.72], [2.84, 2.7, 42.71], [4.73, 5.1, 42.62], [0.95, 8.02, 42.28], [3.19, 6.54, 41.69], [6.28, 6.54, 41.68], [3.19, 3.81, 41.21], [6.28, 3.82, 41.21], [0.95, 5.29, 40.61], [4.73, 7.83, 40.27], [6.63, 5.43, 40.18], [2.84, 5.43, 40.18], [0.95, 3.03, 40.09], [4.73, 5.56, 39.75], [2.49, 7.04, 39.15], [6.97, 7.04, 39.15], [2.49, 4.32, 38.67], [6.97, 4.31, 38.67], [4.73, 2.84, 38.07], [0.95, 5.75, 37.73], [6.63, 2.7, 37.64], [2.84, 2.7, 37.64], [4.73, 5.1, 37.55], [0.95, 8.02, 37.21], [3.2, 6.52, 36.64], [6.27, 6.52, 36.64], [3.18, 3.83, 36.1], [6.28, 3.83, 36.1], [0.95, 5.26, 35.48], [4.73, 7.81, 35.27], [6.63, 5.42, 35.08], [2.84, 5.42, 35.08], [0.95, 3.02, 34.96], [4.73, 5.57, 34.62], [2.57, 7.07, 34.23], [6.9, 7.07, 34.23], [2.58, 4.41, 33.4], [6.89, 4.41, 33.41], [4.73, 2.88, 32.83], [0.95, 5.75, 32.42], [6.65, 2.54, 32.59], [2.81, 2.54, 32.59], [4.73, 5.15, 32.44], [0.95, 8.04, 32.41], [3.09, 6.71, 31.65], [6.37, 6.71, 31.65], [2.69, 9.84, 48.64], [6.78, 9.84, 48.64], [4.73, 8.24, 48.01], [0.95, 0.06, 47.89], [6.6, 8.29, 47.68], [2.87, 8.29, 47.68], [4.73, 10.53, 47.83], [0.95, 2.45, 47.57], [3.14, 1.1, 46.84], [6.33, 1.1, 46.83], [3.12, 9.24, 46.14], [6.34, 9.24, 46.14], [0.95, 10.71, 45.69], [4.73, 2.35, 45.38], [6.63, 10.88, 45.25], [2.84, 10.88, 45.26], [0.95, 8.46, 45.15], [4.73, 0.13, 44.84], [2.48, 1.58, 44.23], [6.98, 1.58, 44.23], [2.48, 9.78, 43.71], [6.98, 9.78, 43.71], [4.73, 8.29, 43.15], [0.95, 0.3, 42.81], [6.63, 8.15, 42.72], [2.84, 8.15, 42.71], [4.73, 10.55, 42.62], [0.95, 2.57, 42.28], [3.19, 1.09, 41.69], [6.28, 1.09, 41.68], [3.19, 9.26, 41.21], [6.28, 9.27, 41.21], [0.95, 10.75, 40.61], [4.73, 2.37, 40.27], [6.63, 10.88, 40.18], [2.84, 10.88, 40.18], [0.95, 8.48, 40.09], [4.73, 0.11, 39.75], [2.49, 1.59, 39.15], [6.97, 1.58, 39.15], [2.49, 9.77, 38.67], [6.97, 9.76, 38.67], [4.73, 8.29, 38.07], [0.95, 0.3, 37.73], [6.63, 8.15, 37.64], [2.84, 8.15, 37.64], [4.73, 10.55, 37.55], [0.95, 2.57, 37.21], [3.2, 1.08, 36.65], [6.26, 1.08, 36.65], [3.18, 9.27, 36.13], [6.29, 9.27, 36.13], [0.95, 10.78, 35.53], [4.73, 2.38, 35.19], [6.62, 0.01, 35.1], [2.85, 0.01, 35.1], [0.95, 8.54, 35.04], [4.73, 0.13, 34.66], [2.61, 1.67, 34.21], [6.86, 1.67, 34.21], [2.49, 9.8, 33.58], [6.98, 9.8, 33.58], [4.73, 8.48, 32.98], [0.95, 0.28, 32.4], [6.63, 8.15, 32.84], [2.83, 8.15, 32.84], [4.73, 10.8, 32.43], [0.95, 2.56, 32.42], [2.98, 0.94, 31.71], [6.49, 0.94, 31.71]], "largest_force_eV_per_A": 0.055}, "notes_on_the_results": {"warnings": ["The joined cell has rearranged, moving an atom of Ge in GeSe by 1.4 Å, and another search could end elsewhere.", "The calculated cell of GeSe differs in shape from its measured one by over 5%, so the fit and the strains may not be the real crystal's."]}, "run_times": ["structure search with the learned potential PET-MAD and D3 (220 atoms): 784 s on 16 vCPUs (Intel Xeon).", "r²SCAN+rVV10 potentials and edges of a bulk crystal in our DFT code, 2 runs (8 to 20 atoms): 7 to 11 s each on 16 vCPUs (AMD EPYC).", "HSE06 band edges of a bulk crystal in our DFT code, 2 runs (8 to 20 atoms): 8 to 10 s each on 16 vCPUs (AMD EPYC).", "r²SCAN+rVV10 relaxation of a slab in our DFT code, 5 runs (80 to 220 atoms): 63 to 1,970 s each on 16 vCPUs (AMD EPYC, Intel Xeon).", "r²SCAN+rVV10 single point of a slab in our DFT code, 5 runs (80 to 220 atoms): 67 to 495 s each on 16 vCPUs (AMD EPYC, Intel Xeon)."]}